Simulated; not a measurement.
{"formula": "HgZn3Te4", "space_group": "Pmn2_1", "property": "surface energy and band edges", "of": {"face": "(0 1 0)", "termination": "Zn2Te2, with Te at 1.16 Å beneath it as cut"}, "method": {"name": "r²SCAN+rVV10 on a slab, with HSE06 for the band edges that are marked so", "program": "dft", "known_error": "In our tests on ten faces, ionisation energies were on average 0.4 eV off in HSE06 and 0.8 in r²SCAN, and up to 1.1 and 1.7 too low (MgO), and seven faces' affinities 0.3 and 0.4 eV off on average, and up to 0.9 and 1.2; the surface energy is untested."}, "notes": ["The cut breaks 6.4 Zn–Te (2.63 Å) bonds per nm², for the two new faces together.", "The slab is bare and stoichiometric. A learned potential (PET-OMat) chose its cut and starting positions, from which r²SCAN+rVV10 relaxed it, with its middle held. A reconstruction may have been missed.", "The remaining notes are on the crystal's structure and ground state.", "Without spin–orbit coupling, a narrow gap in r²SCAN+rVV10 of a compound of Sb, Te, Hg or Tl can be too wide as well as too narrow.", "With spin–orbit coupling a gap in r²SCAN+rVV10 is usually too narrow, so it needn't be nearer the real one than the gap without."], "values": {"surface_energy_J_per_m2": 0.37, "ionisation_energy_eV": 5.3, "electron_affinity_eV": 4.11, "ionisation_energy_hse06_eV": 5.54, "electron_affinity_hse06_eV": 3.89, "gap_at_face_eV": 1.18, "tensile_surface_stress_averaged_over_directions_N_per_m": 0.2, "outer_atoms_move_out_from_slab_middle_A": {"Zn": -0.65, "Te": 0.21}}, "structure": {"cell": {"a": 8.719, "b": 7.549, "c": 7.193}, "sites": [["Hg", "2a", 0, 0.1658, 0], ["Zn", "2a", 0, 0.8273, 0.4953], ["Zn", "4b", 0.2496, 0.335, 0.4935], ["Te", "2a", 0, 0.1617, 0.3906], ["Te", "2a", 0, 0.8155, 0.8617], ["Te", "4b", 0.2388, 0.6594, 0.3604]], "relaxed_in": "r²SCAN+rVV10", "starting_structure": "a calculated one from the Alexandria database", "slab": {"atoms": 48, "thickness_A": 22.6, "surface_cell": {"a": 7.19, "b": 8.72, "gamma": 90.0}}}, "ground_state": {"method": "r²SCAN+rVV10", "program": "dft", "energy_above_hull_meV_per_atom": 9, "magnetic_order": "none"}, "notes_on_the_results": {"notes": ["The values leave out spin–orbit coupling, which takes the crystal's gap from 1.18 to 0.93 eV, and can move both band edges.", "Another cut of this face gives 0.33 J/m²."]}, "run_times": {"this_property": ["The learned potential PET-OMat, first guess at the structure, which DFT may not use (16 atoms): 12 s on 4 vCPUs (Intel Xeon).", "The learned potential PET-OMat, screening and relaxations of candidate slabs, 4 runs (at most 128 atoms): from 53 s (1 face) to 5.5 min (13 faces) on 16 vCPUs (AMD EPYC), summing to 9.1 min.", "r²SCAN+rVV10 relaxation in a fixed cell, 2 runs (32 atoms, 6 k-points, cell with vacuum): 76 s (5 steps) and 1.9 min (6 steps) on 4 vCPUs (Intel Xeon 6975P-C).", "r²SCAN+rVV10 relaxation in a fixed cell (32 atoms, 9 k-points, cell with vacuum, 4 steps): 43 s on 16 vCPUs (Intel Xeon).", "r²SCAN+rVV10 single point, 3 runs (32 atoms, cell with vacuum): from 15 s (9 k-points) to 19 s (6 k-points) on 16 vCPUs, summing to 50 s.", "r²SCAN+rVV10 single point, 3 runs (16 atoms): from 22 s (3×3×3 k-mesh) to 33 s (30 k-points) on 4 vCPUs (Intel Xeon), summing to 88 s.", "r²SCAN+rVV10 relaxation in a fixed cell, 7 runs (cell with vacuum): from 31 s (32 atoms, 6 k-points, 6 steps) to 59 s (48 atoms, 6 k-points, 5 steps) on 16 vCPUs (AMD EPYC), summing to 5.6 min.", "r²SCAN+rVV10 single point, 9 runs (cell with vacuum): from 14 s (32 atoms, 4 k-points) to 39 s (48 atoms, 9 k-points) on 16 vCPUs (AMD EPYC), summing to 4.0 min.", "r²SCAN+rVV10 single point, 4 runs (32 atoms, 4 k-points, cell with vacuum): 29 to 57 s each on 4 vCPUs (AMD EPYC), summing to 3.0 min.", "r²SCAN+rVV10 single point with band energies, 5 runs (48 atoms, cell with vacuum): from 74 s (9 k-points, bands at 16 k-points) to 1.7 min (9 k-points, bands at 20 k-points) on 16 vCPUs (AMD EPYC), summing to 6.9 min.", "r²SCAN+rVV10 single point with band energies, 2 runs (16 atoms, bands at 1 k-point): 15 s (3×3×3 k-mesh) and 18 s (36 k-points) on 4 vCPUs (AMD EPYC).", "HSE06 single point with band energies (16 atoms, 36 k-points, bands at 2 k-points): 33 s on 32 vCPUs (AMD EPYC).", "HSE06 single point, 5 runs (32 atoms, 4 k-points, cell with vacuum): 60 to 87 s each on 16 vCPUs (AMD EPYC), summing to 6.1 min.", "Together these used 9.7 vCPU-hours.", "These runs were for 5 cuts of its faces together."]}}